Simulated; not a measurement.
{"formula": "ScRhAs", "space_group": "Pnma", "property": "optical response and colour of a metal", "method": {"name": "r²SCAN", "program": "dft", "known_error": "In our tests on 21 metals, its reflectance near 633 nm missed the measured one by 4 percentage points in the median, but by 19 to 28 in copper, TiN and AuAl₂, and in an earlier test by 38 in VN."}, "notes": ["The spectrum is that of independent particles, without local fields or spin–orbit coupling. The free electrons' damping isn't calculated, but taken as 0.1 eV. The transitions between bands are smeared by 0.1 eV, and their lifetimes, which would smooth peaks and dips, are left out.", "A reflectance is a flat surface's at normal incidence, and the colour is that of its mirror reflection in daylight. They and ε are means over polarisations. The film is free-standing and has that mean ε, and the sunlight is AM1.5G. The sphere is far smaller than the wavelength, and a value for a range is a mean over photon energy. The dip is the lowest clear local minimum from 390 to 750 nm, and its place is only rough.", "The lowest plasmon is taken as the first energy at which ε₁ rises through zero with an ε₂ under 2, or under 5 if that zero is sharp. The strongest peak of energy loss can lie far higher. Over 8 eV ε₁ often grazes zero, so the plasmon can be many eV wide, and another zero could have counted. Its energy hasn't been tested against measurement."], "values": {"unscreened_plasma_energy_of_free_electrons_eV": 2.74, "least_unscreened_plasma_energy_over_polarisations_eV": 1.88, "polarisation_of_plasmon_and_onset": "along b", "lowest_plasmon_eV": 19.41, "interband_onset_eV": null, "reflectance_percent": {"450 nm": 49, "550 nm": 45, "633 nm": 47, "650 nm": 48}, "permittivity_at_633_nm": {"ε1": 6.9, "ε2": 17}, "dip_in_reflectance": {"wavelength_nm": 580, "reflectance_percent": 44}, "interband_ε2": {"0.5 eV": 30, "0.75 eV": 14, "1 eV": 16, "1.25 eV": 17, "1.5 eV": 20, "2 eV": 17, "3 eV": 15, "5 eV": 8.8}, "colour_CIELAB": {"L*": 73, "a*": 1, "b*": -3, "C*": 3}, "sunlight_absorbed_by_an_opaque_piece_percent": 52, "daylight_through_a_10_nm_film_percent": 25, "width_of_hyperbolic_range_eV": 0.0, "absorption_of_a_small_sphere_in_water_um2_per_um3": {"400 to 700 nm": 12, "700 to 1350 nm": 4.4}, "mean_interband_ε2_from_800_to_2500_nm": 18}, "structure": {"cell": {"a": 6.546, "b": 3.986, "c": 7.535}, "sites": [["Sc", "4c", 0.0292, 0.25, 0.1851], ["Rh", "4c", 0.1522, 0.25, 0.5616], ["As", "4c", 0.2646, 0.25, 0.8795]], "relaxed_in": "r²SCAN", "starting_structure": "a calculated one from the Alexandria database"}, "ground_state": {"method": "r²SCAN", "program": "dft", "energy_above_hull_meV_per_atom": 5, "magnetic_order": "none"}, "notes_on_the_results": {"notes": ["The free electrons' plasma energy is 2.74 eV (3.0 along a, 3.2 along b and 1.9 along c). The plasmon is given for light polarised along b, where the crystal conducts best. That polarisation's ε₁ first rises through zero at 0.74 eV, but with an ε₂ of 10 that is too damped to count as a plasmon. The lowest zero that is sharp, or has little loss, is the plasmon at 19.41 eV.", "Up to 8 eV, the mean ε₂ of the transitions between bands has a local peak of 20 at 1.7 eV. For light polarised along b, the ε₂ of the transitions between bands is already over 1 at 0.3 eV, the lowest energy that is looked at, so no onset is given. A clear window, in which it stays under 1 just above the plasmon, is looked for only where the plasmon lies under 5 eV.", "At 633 nm, depending on the polarisation, it reflects 44% along a, 47% along b and 50% along c, a contrast of 6 points.", "The absorption of a small sphere of it in water has no strong, clear peak between 0.5 and 5 eV, but rises to 52 μm² per μm³ by 5 eV. The sphere's plasmon needs ε₁ near −3.5 and a small ε₂.", "From 2.73 eV to 3.79 eV, ε₁ is negative for one polarisation and positive for another, and that is the widest of several such stretches. But to count as hyperbolic it has to be larger in size than ε₂ in both, and no such range is 0.05 eV wide. Within that stretch it comes nearest at 3.60 eV, where ε is 2.4 + 12i along a, −0.71 + 11i along b and −1.9 + 11i along c.", "The remaining notes are on the crystal's structure and ground state.", "The crystal lies 5 meV per atom above another structure of this formula, one from OQMD in space group P-62m."]}, "run_times": {"this_property": ["r²SCAN single point with independent-particle optics (12 atoms, 320 k-points, 160-point k-mesh for the optics, 187 bands, k·p interpolation between the k-points): 3.0 min on 4 vCPUs (Intel Xeon)."]}}